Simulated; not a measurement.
{"formula": "Ba2Zn4In3Sn", "space_group": "P-4m2", "property": "electric field gradients and quadrupole couplings", "method": {"name": "r²SCAN", "program": "dft", "known_error": "In our tests on 74 crystals, 83 quadrupole couplings of various elements lay typically 10% from the measured ones, and within 25% four times in five, though small ones can be far off."}, "notes": ["The gradients are for atoms at rest. Vzz is the tensor's principal value of largest size. A coupling is the size of eQVzz/h, for the isotope's tabulated quadrupole moment Q (Stone, IAEA, INDC(NDS)-0833, 2021). A site's number counts its element's sites in the structure's order.", "Spin–orbit coupling is left out, which can move the gradients at and beside In and Sn. In our tests it moved some heavy elements' by next to nothing, and Bi's in Bi₂Se₃ by over half."], "caution": "Some of these results are doubtful; see the notes after them.", "values": {"sites": {"Ba": {"Vzz_1e21_V_per_m2": 3.49, "asymmetry": 0.54, "isotope": "137Ba", "quadrupole_coupling_size_MHz": 19.9, "highest_NQR_line_MHz": 10.4}, "Zn1": {"Vzz_1e21_V_per_m2": -2.75, "asymmetry": 0.0, "isotope": "67Zn", "quadrupole_coupling_size_MHz": 8.1, "highest_NQR_line_MHz": 2.43}, "Zn2": {"Vzz_1e21_V_per_m2": -2.34, "asymmetry": 0.0, "isotope": "67Zn", "quadrupole_coupling_size_MHz": 6.9, "highest_NQR_line_MHz": 2.07}, "Zn3": {"Vzz_1e21_V_per_m2": -0.96, "asymmetry": 0.66, "isotope": "67Zn", "quadrupole_coupling_size_MHz": 2.82, "highest_NQR_line_MHz": 0.789}, "In1": {"Vzz_1e21_V_per_m2": -11.9, "asymmetry": 0.0, "Vzz_axis": "along c", "isotope": "115In", "quadrupole_coupling_size_MHz": 222, "highest_NQR_line_MHz": 37.0}, "In2": {"Vzz_1e21_V_per_m2": 0.96, "asymmetry": 0.1, "Vzz_axis": "along c (towards a neighbouring Zn)", "isotope": "115In", "quadrupole_coupling_size_MHz": 17.8, "highest_NQR_line_MHz": 2.97}, "Sn": {"Vzz_1e21_V_per_m2": -14.4, "asymmetry": 0.0}}}, "structure": {"cell": {"a": 4.716, "c": 11.483}, "sites": [["Ba", "2g", 0, 0.5, 0.2451], ["Zn", "1a", 0, 0, 0], ["Zn", "1b", 0.5, 0.5, 0], ["Zn", "2g", 0, 0.5, 0.6377], ["In", "1c", 0.5, 0.5, 0.5], ["In", "2g", 0, 0.5, 0.8752], ["Sn", "1d", 0, 0, 0.5]], "relaxed_in": "r²SCAN", "starting_structure": "a calculated one from the Alexandria database"}, "ground_state": {"method": "r²SCAN", "program": "dft", "energy_above_hull_meV_per_atom": 58, "magnetic_order": "none"}, "notes_on_the_results": {"notes": ["At In2, a coarser mesh of k-points changes the gradient by 13%.", "By Löwdin's projections, In1's p orbital along the axis of Vzz holds 0.98 electrons, and the two across it 0.72 each on average; In2's p orbital along the axis of Vzz holds 0.96 electrons, and the two across it 0.96 each on average. These counts move charge from anions to cations, so they compare only between sites with like neighbours, and to about 0.03 electron. In our tests such counts followed large changes of a gradient, but not always those of about 10%.", "At Ba, Zn1, Zn2, Zn3 and Sn, a coarser mesh of k-points may change the gradient by up to a quarter, or by 0.04 × 10²¹ V/m² where it is small."]}, "run_times": {"this_property": ["r²SCAN single point with electric field gradients, 2 runs (10 atoms): 19 s (726 k-points) and 30 s (1,440 k-points) on 16 vCPUs (AMD EPYC).", "r²SCAN single point (10 atoms, 384 k-points): 47 s on 4 vCPUs (AMD EPYC).", "Together these used 16 vCPU-minutes."]}}